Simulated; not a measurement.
{"formula": "Rh2FeSn", "space_group": "I4/mmm", "property": "magnetic ground state among collinear orders", "method": {"name": "r²SCAN", "program": "dft", "known_error": "On metals of V to Ni other than oxides and halides in our tests, it told rightly whether a magnet has a net moment or is an antiferromagnet in 82 of 96, made strong magnets' net moments 14% too large on average, and gave moments to 13 of 22 that have no magnetic order."}, "notes": ["The moments are spins alone, and a site's is that within a sphere whose radius is about 0.4 of its atom's shortest bond.", "The values with spin–orbit coupling rest on a further run, with no atom moved and the spins started along c. All the others leave it out.", "Moments that are too large can reverse the polarisation's sign, as they do in iron.", "In our tests r²SCAN made most magnetic metals' net moments too large, a few by over half. A weak moment can be several times too large, and even a large one may not be real."], "caution": "Some of these results are doubtful; see the notes after them.", "structure": {"cell": {"a": 4.134, "c": 6.99}, "sites": [["Rh", "4d", 0, 0.5, 0.25], ["Fe", "2a", 0, 0, 0], ["Sn", "2b", 0, 0, 0.5]], "relaxed_in": "r²SCAN", "starting_structure": "a calculated one from the Materials Project"}, "values": {"magnetic_order": "ferromagnetic", "kind_of_order_is_decided_in_this_method": true, "net_moment_μB_per_formula_unit": 4.13, "magnetisation_T": 0.81, "site_moments_μB": {"Rh": 0.43, "Fe": 3.38}, "spin_polarisation_at_fermi_level_percent": -8, "with_spin_orbit": {"sizes_of_spin_moments_μB": {"Rh": 0.43, "Fe": 3.38}, "net_spin_moment_μB_per_formula_unit": 4.12}, "without_it_on_the_same_k_points": {"sizes_of_spin_moments_μB": {"Rh": 0.43, "Fe": 3.38}, "net_spin_moment_μB_per_formula_unit": 4.13}, "list_of_orders": [{"order": "parallel spins", "energy_meV_per_magnetic_atom": 0}, {"order": "spins opposed in none of the Fe–Fe pairs at 4.13 Å, half at 4.56 Å and all at 7.00 Å", "energy_meV_per_magnetic_atom": 64}, {"order": "spins opposed in half of the Fe–Fe pairs at 4.13 Å, 1/4 at 4.56 Å and none at 7.00 Å", "energy_meV_per_magnetic_atom": 82}, {"order": "spins opposed in all of the Fe–Fe pairs at 4.13 Å, half at 4.56 Å and all at 7.00 Å", "energy_meV_per_magnetic_atom": 108}]}, "measured": ["Measured: saturation moment per atom 0.76 μB (tetragonally distorted Heusler, from low-field study).", "Measured: saturation moment per atom 0.925 μB (tetragonally distorted Heusler, 4.2 K).", "Measured: saturation moment per atom 0.925 μB."], "ground_state": {"method": "r²SCAN", "program": "dft", "energy_above_hull_meV_per_atom": 0}, "notes_on_the_results": {"notes": ["By their coarse meshes of k-points, the list's energies can be several meV off.", "The polarisation is averaged over about 0.1 eV, and is negative since it favours the minority spin.", "Learned potentials relaxed some other structures of this formula and put them higher, and DFT didn't calculate them, so one may still be lower.", "This is the lowest state found from ten collinear starts. The list's distances and energies, per Fe, are from rougher runs with fewer k-points, on the structure relaxed from parallel spins. With the two compared states relaxed and with the full k-points, the best other state of short period (spins opposed in all of the pairs at 4.13 Å, half at 4.56 Å and none at 7.00 Å) lies 127 meV per Fe higher. An order that turns over less often, as with two layers up and two down, lies closer to parallel spins, at +59 meV per Fe with the full k-points, but isn't counted as the best other state. The list leaves out further states, from +131 up."]}}